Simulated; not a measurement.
{"title": "The residual resistivity of WC (WC type) with O on sites of C, 2.9 for each 100 of all its sites, which is 6% of its C sites", "composition, at.%": {"W": 50.0, "C": 47.1, "O": 2.9}, "the perfect crystal": "WC (WC type), P-6m2 (187)", "series": ["The residual resistivity of WC (WC type) with O on sites of C", "The residual resistivity of WC (WC type) with defects, about 3 for each 100 of all the crystal's sites", "The residual resistivity of carbides with O on sites of C, about 3 for each 100 of all the crystal's sites"], "method": "The Kubo–Greenwood formula, summed by our own script on the levels and velocities of plane-wave PAW DFT in VASP 6.6.1, in r²SCAN, PBEsol and LDA, all on structures that PBEsol relaxed at 520 eV on 2×2×2 k-points. Each method has one self-consistent run on each cell, on 8 other inequivalent k-points, at 400 eV, with a Gaussian smearing of 0.1 eV and the PBE PAW datasets C, O and W. The runs have no spin, and no moments were tried. A periodic cell conducts perfectly by itself, so each one's conductivity, as a mean over directions, was summed with an added scattering rate η of 0.1 to 0.5 eV (a Lorentzian's half width), and fitted to 1/(ρ + aη) + cη. The result is the cells' mean ρ, and the extrapolation is our own. The atoms are at rest, so it leaves out phonons, as well as grain boundaries, surfaces, spin–orbit coupling and localisation beyond the cell.", "structures found by": "Three supercells of different shapes each had 102 W and 102 C sites. In each, 6 random C atoms were replaced by O. Each cell was shaken and relaxed on the learned potential PET-MAD, and PBEsol then relaxed its atoms and its cell. The disorder is frozen in, and wasn't annealed. We didn't calculate whether the crystal would hold so much, or would hold it in this form, so a real film may instead have other defects, clusters or a second phase.", "our tests": "We compared about 680 of our results with about 3 defects for each 100 sites, in PBEsol, with the dilute limit by another method and program, which they needn't match exactly. In hosts with ample carriers, about 530 defects with no spin gave a median of 0.99 times that limit, with four fifths between 0.78 and 1.22 times, and all between 0.3 and 2.5. Another 70 weak scatterers, whose limit is under 5 µΩ·cm, gave 0.8 to 2.3 times, and 34 that were run with spin 0.2 to 1.9. In semimetals and other hosts with few carriers, 46 gave 0.1 to 3.3 times. That leaves out the cases that we call unresolved and ten whose guests lay in another place, and no larger amount was compared. The functionals share these errors, so their spread is no bound on them.", "lab check": "This method narrowly passed its lab check on crystals. r²SCAN (or PBEsol, for three with moments) was off by a factor of 1.32 on average, where our limit for passing is 1.35, against the measured residual resistivities of 21 crystals with 2 to 26% of vacancies or solutes. It gave 0.6 to 1.3 times the measured value, but 3.5 times for one nitride whose perfect crystal is unstable. It put in the right order all ten pairs that differ only in amount, and whose measured values differ by over 20%. None had interstitials or exchanged atoms, and none was of NiAl, TiN, Ru, Mo, Rh or Ir.", "doubts": ["The perfect crystal should give zero, but gives 1.4 µΩ·cm in r²SCAN, 1.1 µΩ·cm in PBEsol and 0.88 µΩ·cm in LDA, as the fit can take low transitions between a crystal's own bands for scattering. This value may be too high by about as much.", "Some of these results are doubtful; see the notes after them."], "the methods' range, as % of their mean": 24, "the first cell": {"vectors, Å": [[8.689, 0.002, -8.484], [5.795, 10.035, 5.656], [7.24, -7.525, 8.484]], "atoms, Å": [["C", 15.94, -5.85, 1.41], ["C", 14.47, -3.32, -1.41], ["C", 4.34, -0.83, 4.25], ["C", 10.13, -5.85, 7.07], ["C", 2.89, 1.68, 1.41], ["C", 11.57, 1.67, -4.24], ["C", 8.68, -3.33, 4.24], ["C", 8.69, -3.34, 7.08], ["C", 7.23, -0.84, 1.41], ["C", 7.24, -0.83, 4.25], ["C", 7.23, -0.83, 7.07], ["C", 13.03, -5.86, 4.24], ["C", 5.8, 1.68, -1.42], ["C", 5.79, 1.67, 1.41], ["C", 5.79, 1.68, 4.24], ["C", 14.48, 1.66, -1.41], ["C", 4.33, 4.19, 1.41], ["C", 4.35, 4.18, 4.24], ["C", 18.85, -0.83, 4.24], ["C", 11.58, -3.33, 4.24], ["C", 11.59, -3.33, 7.07], ["C", 10.13, -0.84, -1.41], ["C", 10.14, -0.84, 1.41], ["C", 10.13, -0.83, 4.24], ["C", 10.14, -0.83, 7.07], ["C", 10.14, -0.85, 9.9], ["C", 8.68, 1.66, -4.24], ["C", 8.67, 1.67, -1.42], ["C", 8.68, 1.66, 1.41], ["C", 8.69, 1.67, 4.24], ["C", 8.69, 1.67, 7.07], ["C", 17.38, 1.68, 1.42], ["C", 7.24, 4.18, 1.4], ["C", 7.24, 4.18, 4.24], ["C", 7.24, 4.18, 7.07], ["C", 13.02, -0.84, 9.9], ["C", 5.79, 6.69, 4.24], ["C", 14.48, 6.68, -1.41], ["C", 14.48, -3.34, 1.41], ["C", 14.48, -3.33, 4.24], ["C", 13.04, -0.84, 1.4], ["C", 13.04, -0.84, 4.24], ["C", 13.04, -0.84, 7.07], ["C", 11.58, 1.66, -1.42], ["C", 11.58, 1.67, 1.41], ["C", 11.59, 1.67, 4.24], ["C", 11.59, 1.67, 7.07], ["C", 11.59, 1.67, 9.91], ["C", 10.14, 4.19, -4.25], ["C", 10.13, 4.18, -1.42], ["C", 10.14, 4.19, 1.41], ["C", 10.14, 4.18, 4.24], ["C", 10.14, 4.18, 7.07], ["C", 10.13, 4.18, 9.9], ["C", 15.94, -0.84, 7.07], ["C", 8.7, 6.69, 1.41], ["C", 8.69, 6.69, 4.24], ["C", 8.69, 6.69, 7.07], ["C", 11.59, -3.34, -4.23], ["C", 7.23, 9.2, 4.24], ["C", 1.45, -0.83, 1.41], ["C", 15.94, -0.83, 1.41], ["C", 15.94, -0.84, 4.24], ["C", 14.49, 1.66, 1.41], ["C", 14.49, 1.67, 4.24], ["C", 14.49, 1.67, 7.07], ["C", 14.49, 1.68, 9.9], ["C", 13.03, 4.18, -1.41], ["C", 13.04, 4.17, 1.42], ["C", 13.05, 4.19, 4.24], ["C", 13.05, 4.18, 7.07], ["C", 13.04, 4.18, 9.9], ["C", 7.24, -5.86, 7.07], ["C", 11.6, 6.68, -1.42], ["C", 11.59, 6.7, 1.42], ["C", 11.6, 6.7, 4.24], ["C", 5.79, -3.34, 1.41], ["C", 5.79, -3.35, 4.25], ["C", 10.14, 9.2, 1.41], ["C", 4.34, -0.83, -1.41], ["C", 4.34, -0.83, 1.42], ["C", 17.39, 1.68, 4.24], ["C", 17.38, 1.68, 7.07], ["C", 15.93, 4.17, 1.42], ["C", 15.93, 4.18, 4.25], ["C", 15.94, 4.19, 7.07], ["C", 10.14, -5.85, 4.24], ["C", 14.49, 6.69, 1.43], ["C", 8.7, -3.33, 1.4], ["C", 13.03, 9.2, -1.43], ["C", 7.23, -0.84, -4.24], ["C", 7.24, -0.85, -1.42], ["C", 18.82, 4.17, 4.25], ["C", 13.02, -5.85, 1.41], ["C", 11.58, -3.33, -1.4], ["C", 10.14, -0.83, -4.24], ["O", 17.37, -3.33, 1.41], ["O", 11.59, -3.34, 1.42], ["O", 7.24, 4.18, -1.42], ["O", 13.04, -0.83, -1.42], ["O", 20.28, 1.68, 4.24], ["O", 8.69, -3.34, -1.41], ["W", 8.71, 0.01, -8.46], ["W", 5.79, -5.02, 5.65], ["W", 4.34, -2.51, 2.82], ["W", 8.69, 10.04, 2.83], ["W", 2.89, 0.0, 0.0], ["W", 2.89, 0.0, 2.82], ["W", 8.69, -5.01, 2.83], ["W", 8.69, -5.01, 5.66], ["W", 8.69, -5.03, 8.46], ["W", 7.22, -2.5, 0.02], ["W", 7.24, -2.5, 2.83], ["W", 7.23, -2.5, 5.65], ["W", 11.58, 10.03, 0.0], ["W", 5.79, 0.0, -2.83], ["W", 5.79, 0.0, 0.0], ["W", 5.79, 0.0, 2.83], ["W", 5.81, 0.01, 5.63], ["W", 4.34, 2.52, 0.0], ["W", 4.34, 2.51, 2.83], ["W", 11.61, 5.03, -5.63], ["W", 11.58, -5.03, -0.02], ["W", 11.58, -5.03, 2.85], ["W", 11.59, -5.01, 5.66], ["W", 10.15, -2.5, -2.85], ["W", 10.14, -2.47, 0.0], ["W", 10.12, -2.49, 2.85], ["W", 10.13, -2.5, 5.66], ["W", 10.15, -2.49, 8.46], ["W", 8.69, 0.0, -5.66], ["W", 8.68, 0.0, -2.83], ["W", 8.68, 0.0, 0.0], ["W", 8.68, 0.0, 2.83], ["W", 8.69, 0.0, 5.66], ["W", 8.69, 0.0, 8.48], ["W", 7.24, 2.49, -2.84], ["W", 7.24, 2.49, 0.02], ["W", 7.24, 2.51, 2.83], ["W", 7.24, 2.51, 5.66], ["W", 13.02, -2.5, 8.51], ["W", 5.79, 5.02, 2.83], ["W", 5.8, 5.02, 5.66], ["W", 14.48, -5.01, 0.0], ["W", 14.48, -5.01, 2.83], ["W", 13.03, -2.52, -2.85], ["W", 13.06, -2.52, 0.0], ["W", 13.05, -2.49, 2.85], ["W", 13.02, -2.49, 5.64], ["W", 11.56, 0.01, -2.85], ["W", 11.57, 0.01, 0.02], ["W", 11.58, 0.0, 2.83], ["W", 11.59, 0.0, 5.66], ["W", 11.59, 0.0, 8.48], ["W", 11.59, -0.02, 11.29], ["W", 10.13, 2.5, -5.64], ["W", 10.13, 2.51, -2.83], ["W", 10.13, 2.51, 0.0], ["W", 10.14, 2.51, 2.83], ["W", 10.14, 2.51, 5.66], ["W", 10.14, 2.51, 8.48], ["W", 15.95, -2.5, 5.64], ["W", 8.71, 5.03, 0.02], ["W", 8.69, 5.02, 2.83], ["W", 8.69, 5.02, 5.65], ["W", 8.69, 5.02, 8.48], ["W", 7.24, 7.53, 2.83], ["W", 7.24, 7.53, 5.65], ["W", 15.91, -2.49, -0.02], ["W", 15.91, -2.49, 2.85], ["W", 14.5, 0.01, 0.02], ["W", 14.49, 0.0, 2.83], ["W", 14.49, 0.0, 5.66], ["W", 14.48, 0.0, 8.48], ["W", 13.03, 2.51, -2.83], ["W", 13.03, 2.5, 0.0], ["W", 13.04, 2.5, 2.83], ["W", 13.04, 2.51, 5.66], ["W", 13.04, 2.51, 8.48], ["W", 13.05, 2.52, 11.29], ["W", 11.59, 5.02, -2.82], ["W", 11.59, 5.02, 0.0], ["W", 11.59, 5.02, 2.83], ["W", 11.59, 5.02, 5.65], ["W", 11.59, 5.02, 8.48], ["W", 10.14, 7.53, 0.0], ["W", 10.14, 7.53, 2.83], ["W", 10.14, 7.53, 5.65], ["W", 17.39, 0.0, 2.83], ["W", 17.39, 0.0, 5.66], ["W", 15.93, 2.51, 0.0], ["W", 15.93, 2.51, 2.83], ["W", 15.93, 2.51, 5.66], ["W", 15.93, 2.51, 8.49], ["W", 14.48, 5.01, 0.0], ["W", 14.49, 5.0, 2.8], ["W", 14.49, 5.01, 5.67], ["W", 13.04, 7.51, -2.81], ["W", 13.04, 7.53, 0.0], ["W", 13.02, 7.54, 2.81], ["W", 18.81, 2.52, 2.81], ["W", 18.81, 2.52, 5.68], ["W", 17.38, 5.02, 2.83], ["W", 15.93, 7.53, -0.01]]}, "notes_on_the_results": {"doubts": ["In r²SCAN, PBEsol and LDA the cells differ so much that the value is over 15% unsure.", "In r²SCAN, PBEsol and LDA a higher range of η moves the value by over 20%.", "In r²SCAN, PBEsol and LDA the cells have so few levels near the Fermi level that the extrapolation is doubtful."]}, "run_times": ["relaxations with the learned potential PET-MAD, and not DFT, 4 runs (204 atoms): 20 to 30 s each on 4 vCPUs (Intel Xeon).", "PBEsol relaxation, in VASP, 4 runs (204 atoms): 679 to 1,334 s each on 32 vCPUs (AMD EPYC).", "r²SCAN single point with optical matrix elements, in VASP, 6 runs (204 atoms): 1,204 to 1,705 s each on 32 vCPUs (AMD EPYC, Intel Xeon).", "PBEsol single point with optical matrix elements, in VASP, 6 runs (204 atoms): 782 to 1,366 s each on 32 vCPUs (AMD EPYC, Intel Xeon).", "LDA single point with optical matrix elements, in VASP, 6 runs (204 atoms): 912 to 1,054 s each on 32 vCPUs (AMD EPYC, Intel Xeon)."]}